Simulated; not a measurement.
{"formula": "La5Pd2Au2", "space_group": "Cmce", "property": "orbital make-up of the electronic states", "method": {"name": "r²SCAN, with Löwdin's projections of the states", "program": "our DFT code", "known_error": "In our tests on 61 crystals, our DFT code and VASP agreed within 0.05 eV on a centre and 1 point on a share nine times in ten, but another choice of orbitals often changes a share by 10 to 60% of itself, and typically moves a centre by 0.1 eV, or by 0.3 for an early metal's d and 0.7 for a metal's p."}, "notes": ["Our DFT code projects the states on free atoms' orbitals, made orthogonal by Löwdin's method, and our own script averages over energy, so counts and shares are approximate.", "A shell's centre is the mean energy of the middle 80% of its filled states, over all its element's atoms, and its marks are the means around their 10% and 90% points. Its count includes its share of the bonds, so a formally empty shell has one too.", "Energies are from the Fermi level, and states are counted down to −12 eV, or −17 for La 5d. A shell may have gaps between its marks, so its centre is a mean and needn't be a level. Weight in a distant band can pull a mark far out, and the centre too.", "Densities of states are of both spins, and are converged to about 5%, except beside narrow peaks and in dips. Those at the Fermi level are averaged over about 0.1 eV, so beside a steep edge they take in its tail.", "The rest of the states lies in shells that aren't named, such as most elements' outer s, or in no orbital, as between the atoms. Most metals' empty p shells aren't projected on, so their neighbours' counts and shares take in part of that weight.", "The d shell of La is wide enough to take in part of the neighbours' states, so its weight in the filled states and at the Fermi level can be too high.", "The f shell of La is empty in the free atom, so its count is mixed in from other states, and its weight in the filled states and at the Fermi level depends much on the projection.", "These states are calculated without spin–orbit coupling, which would split Au 5d."], "values": {"filled_shells": {"La 5d": {"electrons_per_atom": 2.2, "centre_eV": -1.92, "lower_mark_eV": -4.8, "upper_mark_eV": -0.2}, "La 4f": {"electrons_per_atom": 0.2, "centre_eV": -1.96, "lower_mark_eV": -4.8, "upper_mark_eV": -0.1}, "Pd 4d": {"electrons_per_atom": 9.2, "centre_eV": -3.42, "lower_mark_eV": -4.0, "upper_mark_eV": -2.8}, "Au 5d": {"electrons_per_atom": 9.5, "centre_eV": -5.07, "lower_mark_eV": -5.3, "upper_mark_eV": -4.7}}, "states_at_the_fermi_level_per_eV_per_atom": 1.0, "mean_states_per_eV_per_atom_in_ranges_from_the_fermi_level": {"−1.5 to 0 eV": 0.66, "−0.3 to 0 eV": 1.02, "0 to 0.3 eV": 1.12, "0 to 1.5 eV": 1.39}, "shares_at_the_fermi_level_percent": {"La 5d": 69, "La 4f": 8, "Pd 4d": 3, "Au 5d": 2, "the rest": 19}, "states_at_the_fermi_level_per_eV_per_atom_of_its_element": {"La 5d": 1.24, "La 4f": 0.14, "Pd 4d": 0.12, "Au 5d": 0.079}}, "structure": {"cell": {"a": 16.347, "b": 7.707, "c": 7.999}, "sites": [["La", "4a", 0, 0, 0], ["La", "16g", 0.1364, 0.1695, 0.3297], ["Pd", "8f", 0, 0.128, 0.6284], ["Au", "8d", 0.2082, 0, 0]], "relaxed_in": "r²SCAN", "starting_structure": "a calculated one from the Alexandria database"}, "ground_state": {"method": "r²SCAN", "program": "our DFT code", "energy_above_hull_meV_per_atom": 55, "magnetic_order": "none"}, "notes_on_the_results": {"notes": ["Within 1.5 eV of the Fermi level the density of states, per eV and atom and averaged over about 0.1 eV, is highest (1.82) at the upper end of that range. Within 1.5 eV of the Fermi level it is lowest (0.32) at the lower end of that range."]}, "run_times": {"this_property": ["Our DFT code, r²SCAN single point with density of states (18 atoms, 5×5×5 k-mesh, 900-point k-mesh for the density of states): 2.8 min on 16 vCPUs (Intel Xeon)."]}}